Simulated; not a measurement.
{"formula": "Ti2InN", "space_group": "P6_3/mmc", "property": "vacancy", "of": {"defect": "In vacancy", "charge": 0}, "method": {"name": "r²SCAN supercell, relaxed in a fixed cell", "program": "dft", "known_error": "In 25 pure metals the vacancy's energy was 0.3 eV from the measured one on average and up to 1.1 eV off; no alloy or metallic compound was checked, and of magnetic compounds only two oxides, whose O vacancies were 0.3 and 0.9 eV too high."}, "notes": ["It is in a supercell of 96 atoms that repeats every 10.6 Å.", "In the compound the chemical potential of In is at most its element's, and wherever it is lower, the vacancy costs less by as much."], "structure": {"cell": {"a": 3.072, "c": 14.001}, "sites": [["Ti", "4f", "1/3", "2/3", 0.5795], ["In", "2c", "1/3", "2/3", 0.25], ["N", "2a", 0, 0, 0]], "relaxed_in": "r²SCAN", "starting_structure": "a calculated one from the Materials Project"}, "values": {"formation_energy_with_its_atom_put_in_its_element_eV": 1.71, "the_same_with_no_atom_moved_eV": 2.04, "element_as": "tetragonal In (space group I4/mmm)", "change_of_net_moment_muB": 0.0}, "ground_state": {"method": "r²SCAN", "program": "dft", "energy_above_hull_meV_per_atom": 0, "magnetic_order": "none"}, "notes_on_the_results": {"notes": ["Relaxing moves the nearest atoms: 6 Ti by 0.01 Å outwards on average; 6 In by 0.13 Å inwards on average.", "A learned potential (PET-OMat) gave DFT its first guess, and found no other low minimum by pushing the atoms around this vacancy."]}, "run_times": {"this_property": ["The learned potential PET-OMat, relaxations of a supercell with a vacancy (95 atoms, 1 defect position): 38 s on 16 vCPUs (AMD EPYC).", "r²SCAN relaxation in a fixed cell, 2 runs (18 k-points): 13 min (96 atoms, 4 steps) and 14 min (95 atoms, 5 steps) on 16 vCPUs.", "r²SCAN single point, 4 runs (95 atoms): from 3.0 min (18 k-points) to 13 min (144 k-points) on 16 vCPUs, summing to 37 min.", "r²SCAN single point, 2 runs (8 atoms): 5 s (216 k-points) and 15 s (1,728 k-points) on 4 vCPUs (Intel Xeon).", "Together these used 17 vCPU-hours.", "Its runs, timed or not, include those on the perfect crystal, but not any shared ones behind its element's energy."]}}